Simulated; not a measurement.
{"formula": "V2RhGa", "space_group": "I4/mmm", "property": "plasma frequency and Fermi velocity", "method": {"name": "r²SCAN", "program": "The DFT code and BoltzTraP2 26.3.1", "known_error": "In our tests on 28 metals, its plasma frequencies missed the measured ones by 13% in the median and were mostly too high, most of all in the magnets Fe and FeSn, at 1.7 and 2.6 times the measured."}, "notes": ["BoltzTraP2 interpolated the bands from 322 irreducible k-points. The sums over the Fermi surface are at 300 K, without spin–orbit coupling. The plasma frequency is Drude's, unscreened. All electrons are taken to have one mean free path λ, which isn't calculated. Correlations that make electrons heavier are left out.", "These are the figures of the magnetic order that is given, and can change much with that order.", "The remaining notes are on the crystal's structure and ground state.", "r²SCAN can give a metal moments that are too large, or that the real one lacks, and can choose the wrong order."], "structure": {"cell": {"a": 4.14, "c": 12.553}, "sites": [["V", "4c", 0, 0.5, 0], ["V", "4e", 0, 0, 0.1194], ["Rh", "4d", 0, 0.5, 0.25], ["Ga", "4e", 0, 0, 0.3702]], "relaxed_in": "r²SCAN", "starting_structure": "a calculated one from the Alexandria database"}, "values": {"plasma_frequency_eV": 3.03, "rms_fermi_velocity_1e5_m_per_s": 3.59, "resistivity_times_mean_free_path_1e-16_ohm_m2": 20.4, "lowest_plasma_frequency_eV": 1.49, "highest_plasma_frequency_eV": 3.55, "resistivity_times_mean_free_path_along_best_axis_1e-16_ohm_m2": 14.8, "resistivity_times_mean_free_path_along_worst_axis_1e-16_ohm_m2": 85.3}, "ground_state": {"method": "r²SCAN", "program": "dft", "energy_above_hull_meV_per_atom": 8, "magnetic_order": "antiferromagnetic"}, "notes_on_the_results": {"notes": ["The plasma frequency is 3.55 eV in the ab plane and 1.49 along c, with a root mean square of 3.03. On their own k-mesh, these sums have 0.37 states per eV and atom at the Fermi level.", "The resistivity times λ is 14.8 × 10⁻¹⁶ Ω m² in the ab plane and 85.3 along c, with a harmonic mean of 20.4."]}, "run_times": {"this_property": ["r²SCAN single point with band energies, 3 runs (8 atoms, 800 k-points, spin-polarised): from 17 s (bands at 147 k-points) to 42 s (bands at 320 k-points) on 16 vCPUs (AMD EPYC), summing to 82 s.", "BoltzTraP2, band interpolation and Boltzmann transport, 2 runs (8 atoms, 12 bands): 5 s (147 irreducible k-points) and 5 s (322 irreducible k-points) on 4 vCPUs (AMD EPYC).", "Together these used 23 vCPU-minutes."]}}